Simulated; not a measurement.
{"formula": "CoMnP2O7", "space_group": "P1", "property": "band gap", "method": {"name": "HSE06, without phonons or spin–orbit coupling", "program": "dft", "known_error": "In our tests on 44 magnetic insulators of 3d metals, HSE06 missed the measured gap, mostly an edge of absorption, by 0.7 eV on average, and was usually too wide."}, "notes": ["Whether the gap is direct is judged in the zone of the magnetic cell, which is twice as large as the crystal's primitive cell and folds its bands.", "Excitations within a partly filled d shell can absorb light far below this gap.", "The remaining notes are on the crystal's structure and ground state.", "r²SCAN+U can choose the wrong magnetic order, or give one to a crystal that really has none.", "With a U, an order of the d orbitals can distort a crystal far more than it really does."], "values": {"band_gap_eV": 4.57, "gap_type": "direct", "least_direct_gap_eV": 4.57, "sizes_of_the_largest_moments_within_atomic_spheres_μB": {"Mn": 4.26, "Co": 2.65}}, "structure": {"cell": {"a": 4.523, "b": 5.331, "c": 5.371, "alpha": 104.15, "beta": 97.62, "gamma": 97.77}, "sites": [["Co", "1a", 0, 0, 0], ["Mn", "1a", 0.0083, 0.3798, 0.6178], ["P", "1a", 0.411, 0.9018, 0.5361], ["P", "1a", 0.5932, 0.4679, 0.1055], ["O", "1a", 0.2167, 0.7808, 0.7037], ["O", "1a", 0.2377, 0.0511, 0.3769], ["O", "1a", 0.2931, 0.315, 0.9415], ["O", "1a", 0.4991, 0.6512, 0.3523], ["O", "1a", 0.7135, 0.0638, 0.6866], ["O", "1a", 0.7689, 0.6305, 0.96], ["O", "1a", 0.7861, 0.2983, 0.2243]], "relaxed_in": "r²SCAN+U (U = 2.3 eV on Co and 1.7 eV on Mn)", "starting_structure": "a calculated one from the Open Quantum Materials Database"}, "ground_state": {"method": "r²SCAN+U", "program": "dft", "energy_above_hull_meV_per_atom": 2, "band_gap_eV": 3.24, "magnetic_order": "antiferromagnetic"}, "notes_on_the_results": {"notes": ["The remaining notes are on the crystal's structure and ground state.", "The crystal's structure is within 0.1 Å of space group C2.", "The crystal's relaxation began in space group C2 with 11 atoms in the primitive cell, and didn't keep that symmetry."]}, "run_times": {"this_property": ["HSE06 single point with band energies (22 atoms, 24 k-points, bands at 4 k-points, spin-polarised): 1.9 min on 16 vCPUs (AMD EPYC)."]}}